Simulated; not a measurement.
{"subject": "A step of wet etching: the Si–Si bond of Si(GeH₃)(SiH₃)(OH)–SiH₃, attacked in water by HF, with 3 further water molecules", "context": "The cluster is a free molecule that stands for one site of SiGe, with no lattice to hold it. The etchant is met in dilute HF. Clusters and etchants are crossed systematically, so this needn't be a workable etch, and one step's rate isn't a film's etch rate.", "cluster_smiles": "O[Si:1]([SiH3])([GeH3])[SiH3:2]", "etchant_smiles": "[FH:3]", "numbered_atoms": "1 is the centre, 2 leaves it, and 3 or an atom like it attacks. Protons on N, O, S and halogens are free to move, so the names are of the starting forms.", "total_charge": 0, "method": {"search": "A learned potential (OrbMol-v2), with a correction for the solvent that we fitted to DFT, searched at random for the complexes, intermediates and saddles, with protons passing directly or by way of the other molecules. It kept only paths on which the named etchant breaks the named bond, though a water may bind the centre too, and which leave the cluster's other bonds whole. So an attack by another of the molecules, on another bond or on a capping group may be faster. Most of that search ran on a quicker network that we taught to copy the potential, which then refined the lowest. All structures are closed shells, so no path by way of radicals, or of the solid's own electrons and holes, was searched.", "structures_and_vibrations": "B3LYP-D4 in PySCF, in a C-PCM continuum of water with SMD's radii (but at least 2 Å for metals), then converged the lowest candidates, followed each saddle downhill to both its ends by relaxations in short steps, and gave the vibrations, by differences of its forces. Its basis is def2-SVP on H to F, and def2-TZVP on heavier atoms without the main groups' f functions, with diffuse functions on N, chalcogens and halogens. Every structure, vibration and energy here is from DFT or beyond. ", "energies": "Final energies are single points by PySCF, in the def2-TZVPD basis with density fitting, in SMD's continuum of water at 25 °C, with SMD18's radii for Br and I and at least 2 Å for each metal. Elements past Kr have def2's scalar-relativistic core potentials, and there is no other relativity, no spin–orbit coupling and no counterpoise correction. The second continuum is C-PCM, with 1.2 times the van der Waals radii (1.32 Å for H, and at least 2.4 Å for metals) and no surface tensions. The values in a vacuum are on the same structures. There most ions with two or more negative charges don't bind their last electrons, which only the basis holds in. CCSD(T) is a composite estimate of its basis limit in a vacuum, with ωB97M-V's solvation energy added: Hartree–Fock in quadruple zeta, MP2's correlation extrapolated from triple and quadruple zeta (both by PySCF), and Psi4's DLPNO-CCSD(T) less its local MP2 in triple zeta, with its normal cut-offs, but for a tight one on pairs and looser ones on triples. The bases are jun-cc-pV(n+d)Z for H, B to F and Al to Cl, cc-pwCVnZ for the d block, and aug-cc-pwCVnZ less its highest diffuse shell for the heavier p block, with core potentials from Cu on. The d block's outer cores and the heavier p block's d shells are correlated, and other cores are frozen. On 14 small reactions of ours, the local approximation was 0.014 eV (0.6% of their mean size) from canonical CCSD(T) on average, and at most 0.04 eV (3%), and bound every complex a little too weakly.", "charges_and_bond_orders": "Charges, Wiberg's bond orders (both in intrinsic atomic orbitals) and frontier levels are ωB97M-V's in SMD. Atoms are numbered by their lines in that point's own structure, and angles are in degrees.", "free_energies": "A free energy adds to each method's energy the zero-point and thermal terms of a rigid rotor and harmonic oscillator, with Grimme's free-rotor entropy for soft modes, at 1 mol/L. Each state is the lowest arrangement that was found for it, with no symmetry number or entropy of conformers, so values are for one bond. Changes of conformer and of hydrogen bonds, the moves of protons away from an intermediate's centre or within the reactants' and products' complexes, and a metal's uptake of water are all taken to be fast.", "barriers_and_rates": "The barrier is the largest rise in free energy along the path, from the separate reactants, their complex, or any intermediate that is reached before that rise's top. B3LYP-D4, with estimated thermal terms, judges which minima off the path are so reached. But where such a minimum seemed deep enough to raise the barrier, and its way in lay within about 30 kJ/mol of that top, ωB97M-V at 25 °C settles it for all methods. Every method's barrier is along the path that is lowest by ωB97M-V, which needn't be its own lowest. Rates are Eyring's, with no tunnelling or recrossing. The continuum is that of pure water at 25 °C at every temperature, which is a rough stand-in for a hot or concentrated bath, and its own entropy is counted in the energy. Bringing molecules together costs a gas's entropy here, so a barrier from the separate reactants probably grows too fast with temperature, by roughly 15 kJ/mol in 100 K, and these rates give no reliable activation energy."}, "known_errors": "These calculations missed their check against measurements, in every method. On 31 measured rates of molecules in water, ωB97M-V's barriers are 13 kJ/mol (17%) off on average, which is over a hundredfold in rate. It orders 49 of 53 clearly different pairs of molecules' rates rightly, but its differences are about as far off as the measured ones are large. Against 19 etch rates of Si, Ge and their compounds, each taken as one site's barrier, it's 27 kJ/mol (30%) off, and orders only 16 of 21 clear pairs rightly, so it doesn't predict selectivities. Its 22 activation energies are 30 kJ/mol (51%) too low on average. No molecule tested an oxidation, fluoride's attack on Si, or any bond of Si or Ge but Si–O, and nothing tested HfO₂, ZrO₂, a low-k film or any III–V compound but AlN. For Si–Si and Si–H bonds, ωB97M-V's barriers are 4 kJ/mol (5%) off on average against five etch rates of silicon, in baths with no oxidant. In our own tests, three new searches in place of the one, with an earlier and less thorough way of following them up, moved 102 barriers by 4 kJ/mol (6%) on average, 13 of them by over 10, and by at most 26. Converging and vibrating the structures again in a triple-zeta basis on every atom moved 21 smaller cases' barriers by 1.2 kJ/mol (1.4%) on average, and by at most 4. The forces leave out the grid's response. Adding it, on a finer grid, moved 34 structures' free energies by 0.3 kJ/mol on average (0.4% of a typical barrier), and by at most 3.", "separate_reactants": {"about": "The zero of every level is the cluster alone at 1 mol/L, and the etchant together with its waters at 1 mol/L, each in the continuum.", "cluster": {"centre": "Si2", "centre's_charge": 0.56, "centre's_neighbours": [{"atoms": "Si2–Si4", "group": "SiH₃, which leaves", "length_ang": 2.345, "bond_order": 0.97, "charge": 0.39}, {"atoms": "Si2–O1", "group": "OH", "length_ang": 1.681, "bond_order": 0.74, "charge": -0.9, "hydrogen_bonds_accepted": 0, "angle_from_the_leaving_atom": 106}, {"atoms": "Si2–Si3", "group": "SiH₃", "length_ang": 2.354, "bond_order": 0.95, "charge": 0.36, "angle_from_the_leaving_atom": 110}, {"atoms": "Si2–Ge5", "group": "GeH₃", "length_ang": 2.4, "bond_order": 0.94, "charge": 0.2, "angle_from_the_leaving_atom": 110}], "highest_filled_eV": -9.168, "lowest_empty_eV": 0.744}, "etchant_with_its_waters": {"molecules": "HF + 3 H₂O", "highest_filled_eV": -11.694}}, "mechanism": "associative: the centre takes a new group, and the bond breaks afterwards", "lowest_path_found": [{"point": "the reactants' complex", "molecules": "GeSi₃H₁₀O + HF + 3 H₂O", "free_energy_at_25_C_kJ_per_mol": {"ωB97M-V": 20.3, "PBE0-D3(BJ)": 15.0, "r²SCAN-D4": 15.9, "LC-ωPBE-D3(BJ)": 19.0, "ωB97M-V in C-PCM": 22.3}, "energy_without_thermal_terms_by_ωB97M-V_kJ_per_mol": -32.5, "centre": "Si2", "centre's_charge": 0.54, "centre's_neighbours": [{"atoms": "Si2–Si5", "group": "SiH₃, which leaves", "length_ang": 2.347, "bond_order": 0.98, "charge": 0.39}, {"atoms": "Si2–O1", "group": "OH", "length_ang": 1.677, "bond_order": 0.74, "charge": -0.89, "hydrogen_bonds_accepted": 1, "angle_from_the_leaving_atom": 107}, {"atoms": "Si2–Si3", "group": "SiH₃", "length_ang": 2.354, "bond_order": 0.96, "charge": 0.37, "angle_from_the_leaving_atom": 110}, {"atoms": "Si2–Ge4", "group": "GeH₃", "length_ang": 2.403, "bond_order": 0.94, "charge": 0.19, "angle_from_the_leaving_atom": 110}]}, {"point": "saddle 1", "what": "Between the two ends of its descents, Si2–F6 forms, H20 moves from F6 to O9 and H25 moves from O9 to O8.", "unstable_mode_per_cm": "286i", "that_mode_mostly_changes": ["O8–H25", "O9–H25"], "free_energy_at_25_C_kJ_per_mol": {"ωB97M-V": 55.8, "PBE0-D3(BJ)": 56.1, "r²SCAN-D4": 48.5, "LC-ωPBE-D3(BJ)": 60.6, "ωB97M-V in C-PCM": 64.8}, "energy_without_thermal_terms_by_ωB97M-V_kJ_per_mol": -0.6, "centre": "Si2", "centre's_charge": 0.76, "centre's_neighbours": [{"atoms": "Si2–Si5", "group": "SiH₃, which leaves", "length_ang": 2.346, "bond_order": 0.94, "charge": 0.35}, {"atoms": "Si2–O1", "group": "OH", "length_ang": 1.712, "bond_order": 0.67, "charge": -0.86, "hydrogen_bonds_accepted": 1, "angle_from_the_leaving_atom": 121}, {"atoms": "Si2–Si3", "group": "SiH₃", "length_ang": 2.351, "bond_order": 0.93, "charge": 0.31, "angle_from_the_leaving_atom": 117}, {"atoms": "Si2–Ge4", "group": "GeH₃", "length_ang": 2.52, "bond_order": 0.76, "charge": 0.01, "angle_from_the_leaving_atom": 93}, {"atoms": "Si2–F6", "group": "F", "length_ang": 1.896, "bond_order": 0.31, "charge": -0.63, "hydrogen_bonds_accepted": 1, "angle_from_the_leaving_atom": 90}], "other_changing_bonds": [{"atoms": "F6–H20", "length_ang": 1.517, "bond_order": 0.15}, {"atoms": "O8–H25", "length_ang": 1.27, "bond_order": 0.36}, {"atoms": "O9–H25", "length_ang": 1.155, "bond_order": 0.47}]}, {"point": "intermediate 1", "what": "an adduct", "molecules": "GeSi₃H₁₀OF⁻ + H₃O⁺ + 2 H₂O", "free_energy_at_25_C_kJ_per_mol": {"ωB97M-V": 48.7, "PBE0-D3(BJ)": 49.8, "r²SCAN-D4": 44.2, "LC-ωPBE-D3(BJ)": 58.1, "ωB97M-V in C-PCM": 58.0}, "energy_without_thermal_terms_by_ωB97M-V_kJ_per_mol": -8.0, "centre": "Si2", "centre's_charge": 0.82, "centre's_neighbours": [{"atoms": "Si2–Si5", "group": "SiH₃, which leaves", "length_ang": 2.347, "bond_order": 0.94, "charge": 0.32}, {"atoms": "Si2–O1", "group": "OH", "length_ang": 1.728, "bond_order": 0.64, "charge": -0.83, "hydrogen_bonds_accepted": 1, "angle_from_the_leaving_atom": 119}, {"atoms": "Si2–Si3", "group": "SiH₃", "length_ang": 2.348, "bond_order": 0.94, "charge": 0.34, "angle_from_the_leaving_atom": 119}, {"atoms": "Si2–Ge4", "group": "GeH₃", "length_ang": 2.601, "bond_order": 0.69, "charge": -0.06, "angle_from_the_leaving_atom": 88}, {"atoms": "Si2–F6", "group": "F", "length_ang": 1.787, "bond_order": 0.38, "charge": -0.64, "hydrogen_bonds_accepted": 1, "angle_from_the_leaving_atom": 93}], "imaginary_modes_counted_as_real_per_cm": ["54i", "22i"]}, {"point": "saddle 2", "what": "Between the two ends of its descents, Si2–Si5 breaks, H10 moves from O1 to Si5 and H26 moves from O9 to O1.", "unstable_mode_per_cm": "52i", "that_mode_mostly_changes": ["Si2–Si5", "Si5–H10"], "free_energy_at_25_C_kJ_per_mol": {"ωB97M-V": 90.4, "PBE0-D3(BJ)": 94.7, "r²SCAN-D4": 92.0, "LC-ωPBE-D3(BJ)": 107.8, "ωB97M-V in C-PCM": 105.1}, "energy_without_thermal_terms_by_ωB97M-V_kJ_per_mol": 39.9, "centre": "Si2", "centre's_charge": 1.13, "centre's_neighbours": [{"atoms": "Si2–Si5", "group": "SiH₃, which leaves", "length_ang": 3.639, "bond_order": 0.07, "charge": -0.25}, {"atoms": "Si2–O1", "group": "OH", "length_ang": 1.674, "bond_order": 0.7, "charge": -0.88, "hydrogen_bonds_accepted": 1, "angle_from_the_leaving_atom": 64}, {"atoms": "Si2–Si3", "group": "SiH₃", "length_ang": 2.356, "bond_order": 0.94, "charge": 0.34, "angle_from_the_leaving_atom": 78}, {"atoms": "Si2–Ge4", "group": "GeH₃", "length_ang": 2.404, "bond_order": 0.92, "charge": 0.16, "angle_from_the_leaving_atom": 82}, {"atoms": "Si2–F6", "group": "F", "length_ang": 1.64, "bond_order": 0.61, "charge": -0.59, "hydrogen_bonds_accepted": 0, "angle_from_the_leaving_atom": 165}], "other_changing_bonds": [{"atoms": "Si5–H10", "length_ang": 2.301, "bond_order": 0.16}], "other_imaginary_modes_counted_as_real_per_cm": ["20i"]}, {"point": "the products' complex", "molecules": "GeSi₂H₇OF + SiH₄ + 3 H₂O", "free_energy_at_25_C_kJ_per_mol": {"ωB97M-V": -87.6, "PBE0-D3(BJ)": -63.4, "r²SCAN-D4": -76.0, "LC-ωPBE-D3(BJ)": -72.9, "ωB97M-V in C-PCM": -84.4}, "energy_without_thermal_terms_by_ωB97M-V_kJ_per_mol": -134.2, "centre": "Si2", "centre's_charge": 1.15, "centre's_neighbours": [{"atoms": "Si2–Si5", "group": "SiH₄, which leaves", "length_ang": 4.419, "bond_order": 0, "charge": 0.56}, {"atoms": "Si2–O1", "group": "OH", "length_ang": 1.639, "bond_order": 0.8, "charge": -0.89, "hydrogen_bonds_accepted": 1}, {"atoms": "Si2–Si3", "group": "SiH₃", "length_ang": 2.353, "bond_order": 0.94, "charge": 0.35}, {"atoms": "Si2–Ge4", "group": "GeH₃", "length_ang": 2.401, "bond_order": 0.92, "charge": 0.16}, {"atoms": "Si2–F6", "group": "F", "length_ang": 1.644, "bond_order": 0.59, "charge": -0.59, "hydrogen_bonds_accepted": 0}]}], "barrier": {"at_25_C_kJ_per_mol": {"ωB97M-V": 90.4, "PBE0-D3(BJ)": 94.7, "r²SCAN-D4": 92.0, "LC-ωPBE-D3(BJ)": 107.8, "ωB97M-V in C-PCM": 105.1}, "range_over_the_methods_kJ_per_mol": 17.4, "that_range_as_percent_of_ωB97M-V's_barrier": 19, "by_ωB97M-V_it_runs": "from the separate reactants to saddle 2", "its_parts_by_ωB97M-V_kJ_per_mol": {"energy_in_a_vacuum": 85.5, "the_continuum": -45.6, "zero_point_energy": 1.6, "thermal_enthalpy": 1.3, "minus_T_times_entropy": 47.6}, "the_same_rise_by_the_structures'_B3LYP-D4_kJ_per_mol": 106.5}, "rates": [{"celsius": 25, "barrier_by_ωB97M-V_kJ_per_mol": 90.4, "log10_of_the_rate_per_second_with_1_mol_per_L_of_etchant": {"ωB97M-V": -3.0, "PBE0-D3(BJ)": -3.8, "r²SCAN-D4": -3.3, "LC-ωPBE-D3(BJ)": -6.1, "ωB97M-V in C-PCM": -5.6}, "log10_of_the_dilute_rate_constant_from_the_separate_reactants_by_ωB97M-V_L_per_mol_s": -3.0}, {"celsius": 80, "barrier_by_ωB97M-V_kJ_per_mol": 99.9, "log10_of_the_rate_per_second_with_1_mol_per_L_of_etchant": {"ωB97M-V": -1.9, "PBE0-D3(BJ)": -2.5, "r²SCAN-D4": -2.1, "LC-ωPBE-D3(BJ)": -4.5, "ωB97M-V in C-PCM": -4.1}}], "net_reaction": {"about": "That bond's reaction with the neutral reagent, between separate molecules in the continuum with no explicit water, each at 1 mol/L but for water, which is pure. Against eight measured equilibria, ωB97M-V's net reactions are 28 kJ/mol (109%) too favourable for the four in which HF replaces a borate's OH, and 6 (47%) off on average for the rest. Against the NBS tables (Wagman et al., J. Phys. Chem. Ref. Data 11, Suppl. 2, 1982), ωB97M-V in SMD hydrates a lone HF 14 kJ/mol (43%) too weakly, and a water 4 kJ/mol (16%) too strongly, which by itself makes the side with HF too high.", "smiles": "F + O[Si]([SiH3])([SiH3])[GeH3] >> O[Si](F)([SiH3])[GeH3] + [SiH4]", "free_energy_at_25_C_kJ_per_mol": {"ωB97M-V": -135.4, "PBE0-D3(BJ)": -110.3, "r²SCAN-D4": -128.3, "LC-ωPBE-D3(BJ)": -119.0, "CCSD(T)": -128.2, "ωB97M-V in C-PCM": -136.0}, "energy_without_thermal_terms_by_ωB97M-V_kJ_per_mol": -127.7}, "other_saddles_or_held_points": {"about": "These are the structures' own B3LYP-D4 energies, with no thermal terms, above the reactants' complex. None is on the paths above.", "list": [{"between": ["the products' complex", "an intermediate with the bond broken and a new group on the centre"], "is_a_saddle": true, "energy_kJ_per_mol": 82.9, "changing_bonds_ang": ["Si–H 2.05", "O–H 1.10"]}, {"between": ["the reactants' complex", "the products' complex"], "is_a_saddle": true, "energy_kJ_per_mol": 104.0, "changing_bonds_ang": ["Si–Si 3.68", "Si–H 2.32", "O–H 1.06", "O–H 1.44"]}, {"between": ["intermediate 1", "an intermediate with the bond broken and a new group on the centre"], "is_a_saddle": true, "energy_kJ_per_mol": 109.2, "changing_bonds_ang": ["Si–Si 3.52"]}]}, "starts_in_the_search": 8379, "series": ["Si(OH)–SiH₃, with SiH₃ or GeH₃ on the centre, in which what changes is the number of GeH₃ groups on the centre", "Si(SiH₃)(OH)R–SiH₃, in which what changes is the group R on the centre", "Si(GeH₃)(SiH₃)(OH)–SiH₃ with each etchant"], "structures_ang": {"the separate cluster": ["O -1.982 -0.165 -0.846", "Si -0.429 -0.033 -0.214", "Si 0.600 -2.144 -0.056", "Si 0.759 1.325 -1.713", "Ge -0.472 0.991 1.957", "H -2.630 -0.680 -0.341", "H -0.190 -3.050 0.821", "H 0.728 -2.783 -1.394", "H 1.961 -1.992 0.527", "H 0.803 0.715 -3.069", "H 0.138 2.673 -1.819", "H 2.151 1.479 -1.215", "H 0.954 1.070 2.539", "H -1.346 0.171 2.931", "H -1.046 2.422 1.889"], "the reactants' complex": ["O 0.839 -0.664 -0.673", "Si 0.080 0.766 -1.109", "Si 1.665 2.392 -1.730", "Ge -1.231 1.627 0.712", "Si -1.322 0.256 -2.921", "F 0.670 -1.074 3.466", "O 2.393 -0.408 1.464", "O -1.374 -1.839 2.468", "O -0.818 -2.719 0.023", "H 1.463 -0.610 0.108", "H 0.965 3.629 -2.166", "H 2.517 1.910 -2.851", "H 2.552 2.732 -0.585", "H -2.428 0.707 1.041", "H -1.792 3.022 0.359", "H -0.374 1.764 1.989", "H -2.005 1.498 -3.371", "H -0.545 -0.299 -4.061", "H -2.356 -0.738 -2.528", "H -0.215 -1.393 3.033", "H 1.826 -0.656 2.228", "H 3.148 -1.016 1.498", "H -1.181 -2.199 1.551", "H -1.972 -1.087 2.329", "H -0.337 -3.561 0.016", "H -0.170 -2.041 -0.291"], "saddle 1": ["O -1.321 -0.027 1.010", "Si -0.637 0.787 -0.332", "Si 1.305 0.014 -1.407", "Ge -2.118 -0.613 -1.815", "Si -1.544 2.804 -1.115", "F 0.397 1.737 0.942", "O -0.370 -2.567 1.286", "O 2.052 -1.821 1.950", "O 2.038 0.549 2.457", "H -1.045 0.344 1.864", "H 2.602 0.530 -0.881", "H 1.381 -1.475 -1.368", "H 1.221 0.400 -2.844", "H -3.648 -0.316 -1.693", "H -2.034 -2.150 -1.541", "H -1.856 -0.507 -3.350", "H -0.785 4.040 -0.766", "H -1.656 2.753 -2.600", "H -2.926 2.979 -0.582", "H 1.401 1.049 1.847", "H -0.415 -3.006 0.422", "H -0.815 -1.693 1.151", "H 2.662 -2.016 1.220", "H 1.137 -2.138 1.655", "H 2.047 -0.574 2.185", "H 2.927 0.916 2.306"], "intermediate 1": ["O -0.612 -1.050 0.977", "Si 0.624 -0.907 -0.221", "Si 1.989 -2.723 -0.813", "Ge -1.070 -1.641 -2.053", "Si 0.880 1.126 -1.364", "F 1.697 -0.407 1.119", "O 1.316 1.728 2.679", "O -2.370 2.663 0.859", "O -1.126 1.021 2.414", "H -1.442 -1.441 0.664", "H 3.229 -2.901 -0.002", "H 2.408 -2.550 -2.232", "H 1.231 -4.005 -0.737", "H -2.193 -2.611 -1.543", "H -0.495 -2.410 -3.287", "H -1.907 -0.505 -2.734", "H -0.394 1.901 -1.315", "H 1.159 0.852 -2.802", "H 1.953 2.036 -0.865", "H 1.626 0.999 2.092", "H 1.544 2.549 2.216", "H -0.186 1.410 2.575", "H -3.299 2.411 0.726", "H -1.970 2.619 -0.026", "H -0.964 0.168 1.868", "H -1.630 1.669 1.805"], "saddle 2": ["O -0.118 1.388 0.832", "Si 1.272 1.245 -0.090", "Si 1.389 2.890 -1.773", "Ge 1.657 -1.016 -0.811", "Si -1.886 0.756 -1.831", "F 2.431 1.577 1.021", "O 1.300 -1.901 2.975", "O -2.324 -1.886 0.773", "O -0.824 -0.573 2.384", "H -0.875 1.337 0.153", "H 1.052 2.296 -3.090", "H 2.774 3.433 -1.843", "H 0.457 4.009 -1.478", "H 2.677 -1.708 0.121", "H 2.230 -1.030 -2.243", "H 0.354 -1.836 -0.795", "H -2.758 -0.466 -1.513", "H -2.954 1.565 -2.550", "H -1.200 0.166 -3.053", "H -1.434 -1.121 1.761", "H 1.112 -2.783 3.337", "H 1.846 -2.063 2.187", "H -3.220 -2.027 1.119", "H -2.446 -1.352 -0.039", "H 0.008 -1.129 2.604", "H -0.521 0.231 1.841"], "the products' complex": ["O 0.405 0.633 -1.206", "Si 1.711 -0.357 -1.177", "Si 1.068 -2.436 -2.069", "Ge 2.777 -0.385 0.974", "Si -1.201 -0.814 2.115", "F 2.822 0.269 -2.216", "O -2.626 2.392 0.283", "O -2.318 0.206 -1.366", "O 0.083 2.702 0.369", "H -0.917 -1.663 3.299", "H 0.392 -2.246 -3.380", "H 2.269 -3.291 -2.261", "H 0.136 -3.117 -1.135", "H 2.803 1.030 1.586", "H 4.225 -0.900 0.849", "H 2.013 -1.318 1.934", "H -0.815 -1.542 0.885", "H -0.423 0.443 2.216", "H -2.650 -0.499 2.074", "H 0.417 2.470 1.250", "H -2.620 1.591 -0.298", "H -3.038 2.101 1.111", "H -2.623 0.372 -2.271", "H 0.350 1.440 -0.600", "H -1.337 0.272 -1.410", "H -0.905 2.649 0.445"]}, "run_times": ["search by a learned potential (OrbMol-v2) plus a model of solvation (26 atoms): 920 s on 32 vCPUs (Intel Xeon).", "convergence of saddles, with the descents to their ends, by B3LYP-D4 in C-PCM water, in PySCF, 6 runs (26 atoms): 500 to 1,213 s each on 8 vCPUs (AMD EPYC, Intel Xeon).", "relaxation of the lowest candidates by B3LYP-D4 in C-PCM water, in PySCF, 3 runs (26 atoms): 397 to 479 s each on 8 vCPUs (AMD EPYC).", "vibrations by B3LYP-D4 in C-PCM water, in PySCF, 6 runs (15 to 26 atoms): 145 to 1,028 s each on 16 vCPUs (AMD EPYC, Intel Xeon).", "search by a learned potential (OrbMol-v2) plus a model of solvation, 3 runs (11 to 15 atoms): 24 to 238 s each on 16 vCPUs (AMD EPYC).", "relaxation of the lowest candidates by B3LYP-D4 in C-PCM water, in PySCF, 5 runs (2 to 15 atoms): 12 to 119 s each on 4 vCPUs (AMD EPYC).", "vibrations by B3LYP-D4 in C-PCM water, in PySCF, 4 runs (2 to 12 atoms): 7 to 247 s each on 4 vCPUs (AMD EPYC).", "search by a learned potential (OrbMol-v2) plus a model of solvation, 2 runs (2 to 5 atoms): 11 to 16 s each on 4 vCPUs (AMD EPYC).", "def2-TZVPD single points in PySCF, in four functionals in SMD water, and in ωB97M-V also in C-PCM and a vacuum, 10 runs (2 to 26 atoms): 11 to 1,072 s each on 4 vCPUs (AMD EPYC, Intel Xeon)."]}